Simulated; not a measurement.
{"formula": "Y3InO", "space_group": "Pm-3m", "property": "phonon spectrum", "method": {"name": "harmonic phonons by finite displacements in r²SCAN", "program": "The DFT code for the forces and phonopy 4.13 for the interpolation, with our own scripts for the force constants and sums", "known_error": "In our tests on crystals that r²SCAN makes metals without moments, the entropy at 298 K was typically 2% from the measured one and at worst 13% too low (13 crystals), the highest optical frequency at Γ, without any longitudinal shift, typically 4% and at worst 14% (14), and the zone's boundary wasn't tested."}, "notes": ["The force constants are from frozen waves at 6 distinct wavevectors, on a superlattice that is at least 16 Å across.", "The electrons are smeared by 0.15 eV, which weakens any anomaly that comes from the Fermi surface.", "The sums over the modes are given whether or not the crystal survives to each temperature, and leave out anharmonicity, thermal expansion and the electrons' part.", "The k-points can move a metal's low modes far: in our tests a denser mesh raised one by half in one metal, and made a large imaginary one real in another.", "An instability that the Fermi surface causes between the calculated wavevectors could be missed, as could a weak one to a uniform strain.", "The Debye temperature is that of a Debye spectrum with the same mean frequency, and can lie far from the usual one, which rests on the sound waves.", "The dispersion's lines are in the reciprocal axes of the conventional cell, and run from Γ up to the wave that doubles the primitive cell. A point with * is interpolated, which is least sure for the lowest branches, and can make a real mode imaginary."], "values": {"has_imaginary_modes": false, "highest_frequency_cm-1": 386, "optical_frequencies_at_gamma_cm-1": [114, 114, 114, 153, 153, 153, 185, 185, 185, 386, 386, 386], "frequencies_at_zone_boundary_cm-1": {"M": [57, 90, 90, 106, 124, 124, 131, 131, 140, 153, 156, 212, 342, 342, 368], "R": [74, 74, 74, 97, 97, 97, 146, 146, 146, 160, 160, 225, 332, 332, 332], "X": [92, 92, 100, 100, 112, 113, 124, 130, 130, 172, 172, 179, 342, 370, 370]}, "dispersion_cm-1": {"(ζ, 0, 0)": {"ζ = 0": [0, 0, 0, 114, 114, 114, 153, 153, 153, 185, 185, 185, 386, 386, 386], "ζ = 1/8*": [24, 24, 41, 113, 113, 116, 149, 151, 151, 183, 183, 184, 380, 384, 384], "ζ = 1/4*": [49, 49, 76, 112, 112, 121, 136, 145, 145, 178, 178, 181, 366, 378, 378], "ζ = 3/8*": [74, 74, 102, 108, 108, 120, 125, 135, 135, 174, 174, 179, 349, 372, 372], "ζ = 1/2": [92, 92, 100, 100, 112, 113, 124, 130, 130, 172, 172, 179, 342, 370, 370]}, "(ζ, ζ, 0)": {"ζ = 0": [0, 0, 0, 114, 114, 114, 153, 153, 153, 185, 185, 185, 386, 386, 386], "ζ = 1/8*": [32, 34, 58, 113, 114, 116, 145, 149, 150, 177, 181, 187, 378, 379, 382], "ζ = 1/4": [60, 70, 103, 110, 113, 115, 129, 140, 147, 163, 167, 194, 361, 362, 373], "ζ = 3/8*": [66, 92, 97, 98, 117, 128, 129, 131, 150, 153, 154, 206, 347, 348, 369], "ζ = 1/2": [57, 90, 90, 106, 124, 124, 131, 131, 140, 153, 156, 212, 342, 342, 368]}, "(ζ, ζ, ζ)": {"ζ = 0": [0, 0, 0, 114, 114, 114, 153, 153, 153, 185, 185, 185, 386, 386, 386], "ζ = 1/8*": [40, 40, 72, 113, 113, 117, 143, 147, 147, 175, 175, 190, 376, 376, 377], "ζ = 1/4*": [73, 73, 106, 106, 111, 115, 136, 140, 140, 160, 160, 205, 359, 359, 359], "ζ = 3/8*": [79, 79, 86, 97, 97, 105, 147, 147, 149, 154, 154, 221, 341, 342, 342], "ζ = 1/2": [74, 74, 74, 97, 97, 97, 146, 146, 146, 160, 160, 225, 332, 332, 332]}}, "density_of_states": {"bin_width_cm-1": 20, "percent_of_modes": [0, 1, 2, 7, 12, 17, 10, 19, 5, 3, 3, 0, 0, 0, 0, 0, 1, 10, 9, 0]}, "mean_frequency_cm-1": 172, "mean_frequency_by_element_cm-1": {"Y": 139, "In": 104, "O": 342}, "debye_temperature_of_the_mean_frequency_K": 331, "widest_gap_cm-1": 107, "branch_groups": [{"branches": 12, "range_cm-1": [0, 225], "kinetic_energy_percent": {"Y": 73, "In": 25}}, {"branches": 3, "range_cm-1": [332, 386], "kinetic_energy_percent": {"O": 92}}], "zero_point_energy_meV_per_atom": 32.1, "vibrational_free_energy_meV_per_atom": {"50 K": 32, "100 K": 28, "200 K": 8, "298 K": -22, "600 K": -158, "1000 K": -397}, "vibrational_entropy_J_per_K_mol_atoms": {"50 K": 3.6, "100 K": 11.9, "200 K": 25.1, "298 K": 34.1, "600 K": 50.8, "1000 K": 63.4}, "isochoric_heat_capacity_J_per_K_mol_atoms": {"50 K": 8.0, "100 K": 15.9, "200 K": 21.5, "298 K": 23.2, "600 K": 24.5, "1000 K": 24.8}, "isochoric_specific_heat_at_298_K_J_per_g_K": 0.292, "mean_on_site_force_constant_N_per_m": {"Y": 116, "In": 76, "O": 113}, "rms_displacement_along_one_axis_at_298_K_Å": {"Y": 0.083, "In": 0.085, "O": 0.083}, "rms_displacement_along_one_axis_at_0_K_Å": {"Y": 0.04, "In": 0.039, "O": 0.058}}, "structure": {"cell": {"a": 4.771}, "sites": [["Y", "3c", 0, 0.5, 0.5], ["In", "1a", 0, 0, 0], ["O", "1b", 0.5, 0.5, 0.5]], "relaxed_in": "r²SCAN", "starting_structure": "a calculated one, made by putting other elements into a structure from the Materials Project or the Crystallography Open Database and relaxing it with the learned potential PET-OMat"}, "ground_state": {"method": "r²SCAN", "program": "dft", "energy_above_hull_meV_per_atom": 14, "magnetic_order": "none"}, "notes_on_the_results": {"notes": ["The zone's boundary is listed only where a wave doubles the cell. The softest mode there has 100% of its kinetic energy on Y. Y moves furthest."]}, "run_times": {"this_property": ["r²SCAN single point (5 atoms, 864 k-points): 7 s on 4 vCPUs (Intel Xeon).", "r²SCAN single point, 15 runs: from 14 s (5 atoms, 864 k-points) to 89 s (20 atoms, 216 k-points) on 16 vCPUs, summing to 12 min.", "phonopy, phonon spectrum and thermal properties from given force constants (5 atoms): 1 s on 4 vCPUs (Intel Xeon).", "phonopy, phonon density of states from given force constants (5 atoms): 1 s on 4 vCPUs (Intel Xeon).", "phonopy, phonon dispersion from given force constants (5 atoms): 1 s on 4 vCPUs (Intel Xeon).", "Together these used 3.1 vCPU-hours."]}}